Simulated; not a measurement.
{"formula": "Al2GeO5", "space_group": "P-1", "property": "point defect", "of": {"defect": "N on O's site", "site": ["O", "2i", 0.2519, 0.5117, 0.7326]}, "method": {"name": "r²SCAN supercell at one k-point, searched from several starting structures in PBEsol, corrected for its size, and set against HSE06's band edges", "program": "VASP 6.6.1, with our DFT code for the band edges and the permittivity, and pydefect 0.10.1 for the correction", "known_error": "Twenty-four acceptors' levels were 0.26 eV from measured ones on average, and mostly too deep; formation energies were 0.5 eV off for Schottky and Frenkel pairs, nearly all in halides, and a like calculation of neutral oxygen vacancies was 0.8 eV off."}, "notes": ["N₂ and O₂ are taken as no richer than at 1000 K and 1 bar, and all else is at 0 K.", "The remaining notes are on the crystal's structure and ground state.", "The gap in r²SCAN is typically 20 to 30% too narrow, by our tests."], "caution": "Some of these results are doubtful; see the notes after them.", "values": {"host_band_gap_eV": 6.04, "stable_charges": [0, -1], "further_charges_may_be_stable": true, "transition_levels": [{"charges": "0/-1", "above_valence_band_eV": 3.12, "below_conduction_band_eV": 2.92}], "formation_energy_with_fermi_level_at_valence_band_top_eV": {"0": 2.96, "-1": 6.07}, "formation_energy_with_fermi_level_in_mid_gap_eV": 2.96, "growth_for_these_energies": {"favours_the_defect": "most", "chemical_potentials_from_elements_at_0_K_eV": {"N": -1.03, "O": -2.77}, "in_equilibrium_with": ["elemental Ge", "N₂ gas at 1000 K and 1 bar", "solid Al₂O₃ from the Materials Project"]}, "unpaired_electrons": {"0": 1, "-1": 0}, "capture_of_a_carrier": {"charge_before": -1, "captures": "hole", "zero_phonon_line_eV": 3.12, "relaxation_energy_eV": 1.15, "mean_phonon_energy_meV": 74, "huang_rhys_factor": 15.6, "classical_barrier_to_nonradiative_capture_eV": 0.84, "emission_peak_if_radiative_eV": 1.96, "emission_width_at_300_K_eV": 0.73}}, "structure": {"cell": {"a": 5.641, "b": 7.262, "c": 8.03, "alpha": 73.91, "beta": 89.86, "gamma": 78.86}, "sites": [["Al", "2i", 0.0446, 0.3177, 0.2971], ["Al", "2i", 0.1409, 0.9025, 0.3898], ["Al", "2i", 0.3392, 0.1078, 0.0885], ["Al", "2i", 0.4484, 0.7083, 0.6974], ["Ge", "2i", 0.2059, 0.7015, 0.066], ["Ge", "2i", 0.309, 0.2944, 0.6679], ["O", "2i", 0.048, 0.2918, 0.0597], ["O", "2i", 0.0583, 0.2833, 0.5475], ["O", "2i", 0.1367, 0.8826, 0.631], ["O", "2i", 0.1639, 0.8989, 0.159], ["O", "2i", 0.2519, 0.5117, 0.7326], ["O", "2i", 0.258, 0.4882, 0.2438], ["O", "2i", 0.3215, 0.1185, 0.3183], ["O", "2i", 0.3732, 0.1029, 0.8625], ["O", "2i", 0.4425, 0.7256, 0.4607], ["O", "2i", 0.4465, 0.7171, 0.9284]], "relaxed_in": "r²SCAN", "starting_structure": "a guess, made by putting other elements into another crystal's structure, and relaxing or resizing it with learned potentials"}, "ground_state": {"method": "r²SCAN", "program": "our DFT code", "energy_above_hull_meV_per_atom": 0, "magnetic_order": "none"}, "notes_on_the_results": {"notes": ["Charges from +1 to −1 were calculated, in a supercell of 96 atoms whose images lie 9.8 Å apart. There, at one mean-value k-point, away from Γ, VASP relaxed ten defect structures with PBEsol, and then, with r²SCAN, the best at each charge that the defect held. A relaxation stops, often at its first step in the second functional, once it is predicted to gain under 4 meV more in the first or 8 meV in the second, and that gain is counted. One that runs out of steps may have up to 50 meV left. The size correction (after Kumagai and Oba) uses a static permittivity of 8.0 to 9.1 by axis. Of three sites it is on the one that is lowest at a charge of −1, by 0.20 and 0.70 eV in PBEsol. Its other charges were started only there, and on another site its levels may differ. Of the ten sites that O has, only three were calculated.", "Aligned by the mean electrostatic potential, HSE06's valence-band top lies 0.91 eV below r²SCAN's, and its conduction-band bottom 0.26 eV above r²SCAN's, whose gap is 4.87 eV with the supercell's settings. Unless it is said below, a deep level stays put while those edges move, so its depth changes by that edge's shift.", "At a charge of −1, it has 1 Ge at 1.74 Å and 2 Al at 1.83 to 1.87 Å, where O had 1 Ge at 1.77 Å and 2 Al at 1.85 to 1.93 Å. At a charge of 0, with one unpaired electron and 79% of the atoms' spin on one N, it has 1 Ge at 1.81 Å and 2 Al at 1.89 to 1.94 Å, where O had 1 Ge at 1.77 Å and 2 Al at 1.85 to 1.93 Å. At a charge of +1, it has 1 Ge at 1.85 Å and 2 Al at 1.91 to 1.97 Å, where O had 1 Ge at 1.77 Å and 2 Al at 1.85 to 1.93 Å.", "At a charge of −1 the defect can capture a hole from the valence-band top, which frees 3.12 eV. The atoms then move, by 1.5 amu^½ Å in mass-weighted distance, and give 1.15 eV to phonons, so the emission peaks at 1.96 eV. Of that relaxation, 0.40 eV is the correction for the cell's size, mostly for the ions' polarisation beyond it. The motion and its forces are only those within the cell. By the forces that set off that motion, the phonons' mean energy is 74 meV, and so the Huang–Rhys factor is 16. That makes the band 0.69 eV wide at half its height in the cold, and 0.73 eV at 300 K. The two states' parabolas cross 0.84 eV up, which is the classical barrier to capture without light. Any error in HSE06's gap passes into these energies. Stiff modes rule the phonons' mean energy, so the Huang–Rhys factor is a lower bound. The hole is taken from its band's edge, though by this method it first traps itself in this crystal, by 0.68 eV, which would lower the zero-phonon line by as much. In our tests in GaN, this method's emission peaks were 0.15 to 0.9 eV too low.", "At a charge of +1, but for the move of the valence-band top to HSE06's, holes are bound hardly more deeply than in the perfect crystal, if at all, and may lie on the host. So that charge isn't counted. Whether a charge more positive than 0 is stable isn't known, since that turns on an energy that this method can't give.", "These numbers aren't settled, and are only for information. With the Fermi level at the valence-band top, the formation energy came out at 2.55 eV at a charge of +1. Counted from the valence-band top, the runs put the level (+1/0) at 0.41 eV.", "Only the nearest neighbours are listed, so longer bonds may be left out. HSE06 often makes so wide a gap too narrow, by a few tenths of an eV or, in the widest, by over 2 eV, so levels may lie further from one edge or both than is given, and one just inside the true gap may be missed. The edges' error also passes into the formation energies of charged states, and of those with a shallow or localised carrier."]}, "run_times": {"this_property": ["Our DFT code, r²SCAN single point (32 atoms, 36 k-points): 13 s on 16 vCPUs (Intel Xeon).", "Our DFT code, HSE06 single point with band energies (32 atoms, 18 k-points, bands at 1 k-point): 76 s on 16 vCPUs (Intel Xeon).", "Our DFT code, r²SCAN single point with band energies (32 atoms, 60 k-points, bands at 4 k-points): 10 s on 16 vCPUs (Intel Xeon).", "Our DFT code, r²SCAN DFPT Γ-point phonons, permittivity and Born charges with their ground state (32 atoms, 36 k-points, further k-points of its own for the field's response): 1.8 min on 16 vCPUs (AMD EPYC).", "pydefect, finite-size charge corrections, 11 runs: 2 s each on 4 vCPUs (Intel Xeon), summing to 22 s.", "Its runs, timed or not, include those on the perfect crystal, and any on an element, but not those behind its hull of competing phases."]}}